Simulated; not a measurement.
{"formula": "CdZnGe2As4", "space_group": "I-4", "property": "Seebeck coefficient against doping and temperature", "of": {"carriers": "electrons"}, "method": {"name": "Boltzmann equation at a constant relaxation time, on r²SCAN's bands with spin–orbit coupling", "program": "The DFT code and BoltzTraP2 26.3.1", "known_error": "In our tests on 18 doped crystals with gaps under 1 eV in r²SCAN, it missed 76 measured coefficients by 24 μV/K in the median, and nine in ten by under 100."}, "notes": ["BoltzTraP2 interpolated the bands from 191 k-points that symmetry leaves distinct, and misses further points near the edges by about 3 meV.", "The undoped values hang on the gap, and the coefficient above all on the assumption that electrons and holes have the same relaxation time. At 300 K they hold only for a perfect crystal, since a real one's defects can outnumber so few carriers.", "Each mass is that of one parabolic band with as many electrons and the same conductivity or Seebeck coefficient. Those are of the electrons alone, and count the undoped crystal's own among them.", "The values without an axis are for grains of all orientations side by side.", "While one sign of carrier conducts, the coefficient depends on how the relaxation time changes with energy, and not on its length. The second set of values has scattering in proportion to the density of states, which in doped crystals missed measurements by more, nearly always falling short, and sometimes had the wrong sign.", "Doping only moves the Fermi level in the static crystal's bands, which is crude at 10²¹ per cm³. Phonon drag and polarons are left out, and whether the crystal can be so doped or so heated isn't calculated."], "caution": "Some of these results are doubtful; see the notes after them.", "values": {"net_doping_per_cm3": [1e+18, 1e+19, 1e+20, 1e+21], "seebeck_coefficient_microvolt_per_K": {"300 K": [-95, -36, null, null], "600 K": [-164, -77, null, null], "900 K": [-139, -131, null, null]}, "seebeck_coefficient_with_scattering_by_density_of_states_microvolt_per_K": {"300 K": [-36, 1, null, null], "600 K": [-89, -1, null, null], "900 K": [-94, -17, null, null]}, "seebeck_coefficient_by_axis_microvolt_per_K": {"a": {"300 K": [-96, -37, null, null], "600 K": [-166, -78, null, null], "900 K": [-142, -135, null, null]}, "c": {"300 K": [-93, -35, null, null], "600 K": [-161, -74, null, null], "900 K": [-134, -124, null, null]}}, "conductivity_over_relaxation_time_1e18_per_ohm_m_s": {"300 K": [0.62, 3.3, null, null], "600 K": [0.56, 3.1, null, null], "900 K": [0.9, 2.7, null, null]}, "conductivity_over_relaxation_time_by_axis_1e18_per_ohm_m_s": {"a": {"300 K": [0.6, 3.3, null, null], "600 K": [0.54, 3.1, null, null], "900 K": [0.87, 2.7, null, null]}, "c": {"300 K": [0.68, 3.5, null, null], "600 K": [0.61, 3.3, null, null], "900 K": [0.95, 2.8, null, null]}}, "undoped_seebeck_coefficient_microvolt_per_K": {"300 K": -344, "600 K": -169, "900 K": -116}, "undoped_seebeck_coefficient_with_scattering_by_density_of_states_microvolt_per_K": {"300 K": -386, "600 K": -173, "900 K": -111}, "undoped_seebeck_coefficient_by_axis_microvolt_per_K": {"a": {"300 K": -348, "600 K": -170, "900 K": -119}, "c": {"300 K": -337, "600 K": -168, "900 K": -112}}, "undoped_conductivity_over_relaxation_time_1e18_per_ohm_m_s": {"300 K": 0.0068, "600 K": 0.2, "900 K": 0.75}, "undoped_conductivity_over_relaxation_time_by_axis_1e18_per_ohm_m_s": {"a": {"300 K": 0.0064, "600 K": 0.19, "900 K": 0.72}, "c": {"300 K": 0.0076, "600 K": 0.22, "900 K": 0.8}}, "undoped_carriers_of_each_sign_per_cm3": {"300 K": 7500000000000000.0, "600 K": 3.1e+17, "900 K": 1.7e+18}, "fermi_level_above_the_conduction_band_bottom_eV": {"300 K": [0.1, 0.32, null, null], "600 K": [0.07, 0.3, null, null], "900 K": [0.08, 0.25, null, null]}, "conductivity_mass_in_electron_masses": {"300 K": [0.045, 0.084, null, null], "600 K": [0.054, 0.09, null, null], "900 K": [0.074, 0.1, null, null]}, "seebeck_mass_in_electron_masses": {"300 K": [0.034, 0.056, null, null], "600 K": [0.039, 0.062, null, null], "900 K": [0.053, 0.081, null, null]}, "highest_power_factor_over_relaxation_time_1e10_W_per_m_K2_s": {"300 K": 0.79, "600 K": 5.3, "900 K": 16}, "doping_at_that_power_factor_per_cm3": {"300 K": 3e+19, "600 K": 5e+19, "900 K": 7e+19}, "seebeck_coefficient_at_that_power_factor_microvolt_per_K": {"300 K": -34, "600 K": -81, "900 K": -128}, "with_a_coefficient_of_at_least_100_microvolt_per_K": {"highest_power_factor_over_relaxation_time_1e10_W_per_m_K2_s": {"300 K": 0.58, "600 K": 1.8}, "doping_at_that_power_factor_per_cm3": {"300 K": 5e+17, "600 K": 4e+18}, "seebeck_coefficient_at_that_power_factor_microvolt_per_K": {"300 K": -133, "600 K": -101}}, "gap_of_these_bands_eV": 0.25}, "structure": {"cell": {"a": 5.818, "c": 11.29}, "sites": [["Cd", "2a", 0, 0, 0], ["Zn", "2c", 0, 0.5, 0.25], ["Ge", "2b", 0, 0, 0.5], ["Ge", "2d", 0, 0.5, 0.75], ["As", "8g", 0.2352, 0.2386, 0.6298]], "relaxed_in": "r²SCAN", "starting_structure": "a calculated one from the Open Quantum Materials Database"}, "ground_state": {"method": "r²SCAN", "program": "dft", "energy_above_hull_meV_per_atom": 10, "magnetic_order": "none"}, "notes_on_the_results": {"notes": ["The undoped crystal's own electrons and holes change the coefficient by 10 μV/K or more up to 10¹⁸ per cm³ at 600 K and up to 10¹⁸ at 900 K, and the second set's often at heavier doping and lower temperature too. Those values hang on the gap, and on giving electrons and holes the same relaxation time. r²SCAN usually makes a gap too narrow. HSE06 gives these bands a gap of 0.69 eV.", "The bands have a gap of 0.25 eV, against a gap of 0.32 eV without spin–orbit coupling.", "Within 0.3 eV of their bottom, the conduction bands have minima at Γ (one valley).", "A null Seebeck coefficient at one doping is where the Fermi level would lie over 0.5 eV beyond the gap, which wasn't calculated.", "The highest power factor is sought among the dopings of 10¹⁷ to 10²¹ per cm³ that give the coefficient the carriers' own sign, and leave the Fermi level within 0.5 eV of the gap. At 300, 600 and 900 K it is still rising at one of those limits. At 300 and 600 K its coefficient is under 100 μV/K in size, so the carriers' own conduction of heat would leave a poor thermoelectric.", "The remaining notes are on the crystal's structure and ground state.", "In r²SCAN, a gap as narrow as this crystal's is often half the real one, or less."]}, "run_times": {"this_property": ["r²SCAN+SOC single point with band energies, 4 runs (8 atoms, 5×5×5 k-mesh): from 15 s (bands at 15 k-points) to 35 s (bands at 94 k-points) on 16 vCPUs (AMD EPYC), summing to 1.8 min.", "BoltzTraP2, band interpolation and Boltzmann transport (8 atoms, 10 bands, 191 irreducible k-points): 11 s on 4 vCPUs (AMD EPYC).", "BoltzTraP2, band interpolation and search for valleys (8 atoms, 10 bands, 191 irreducible k-points): 9 s on 4 vCPUs (AMD EPYC).", "Together these used 30 vCPU-minutes."]}}